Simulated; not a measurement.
{"formula": "HgAl2S4", "space_group": "I-4", "property": "refractive index and optical absorption", "method": {"name": "r²SCAN by independent particles, moved to HSE06's gap, without excitons, local fields, phonons or spin–orbit coupling", "program": "dft", "known_error": "In our tests on 54 crystals with direct gaps over 1.2 eV, it missed the refractive index measured below the gap by 3% on average, while Abbe numbers were about a quarter too high, and absorption near the edge was often only half the measured."}, "notes": ["The onsets share the error of HSE06's gap. In our tests on 150 semiconductors to which it gave 1 to 4 eV, HSE06 missed the measured gap by 0.3 eV on average, and was up to about 1 eV too narrow in ionic ones.", "The remaining notes are on the crystal's structure and ground state.", "The gap in r²SCAN is typically 20 to 30% too narrow, by our tests."], "structure": {"cell": {"a": 5.581, "c": 10.233}, "sites": [["Hg", "2a", 0, 0, 0], ["Al", "2b", 0, 0, 0.5], ["Al", "2c", 0, 0.5, 0.25], ["S", "8g", 0.2331, 0.2199, 0.6352]], "relaxed_in": "r²SCAN", "starting_structure": "a measured one from the Crystallography Open Database"}, "values": {"refractive_index_at_long_wavelengths": 2.29, "electronic_permittivity": 5.22, "refractive_index_at_589_nm": 2.4, "refractive_index_at_589_nm_by_polarisation": {"across c": 2.42, "along c": 2.35}, "birefringence_at_long_wavelengths": 0.057, "birefringence_at_589_nm": 0.069, "abbe_number": 14, "onset_of_direct_absorption_at_1_per_μm_eV": 3.25, "onset_above_band_gap_eV": 0.12, "onset_of_direct_absorption_at_10_per_μm_eV": 3.88, "direct_absorption_at_589_nm_per_μm": 0, "efficiency_of_an_ideal_solar_cell_0.5_μm_thick_by_direct_absorption_percent": 2.4}, "ground_state": {"method": "r²SCAN", "program": "dft", "energy_above_hull_meV_per_atom": 0, "magnetic_order": "none"}, "notes_on_the_results": {"notes": ["Every transition is moved up by 0.62 eV, which makes the least direct gap 3.23 eV, as in HSE06. The band gap in HSE06 is 3.13 eV, and without phonons nothing is absorbed between the two.", "The transition across r²SCAN's least direct gap, at Γ, is allowed: its Kane energy 2|p|²/m is 6.26 eV, as a mean over polarisations (6.7 across c and 5.5 along c). That is summed over the 3 transitions within about 0.03 eV of the lowest.", "The polarisations' onsets lie close together: their spread, from where one reaches 1 per μm to where all do, is 0.01 eV.", "Up to 10 eV, the mean ε₂, smoothed, has peaks of 6.5 at 4.4 eV and 8.4 at 7.1 eV.", "Sunlight (AM1.5G) offers 1.2 mA/cm² above the band gap of 3.13 eV, of which a film 500 nm thick on a mirror, with no reflection at its front, absorbs 0.9 by direct transitions. With only the radiative loss of a perfect absorber with that gap, a film's efficiency would be 2.4%.", "The remaining notes are on the crystal's structure and ground state.", "An estimate puts this formula's other structure higher. It rests on a stored DFT result in the DFT code's r²SCAN+rVV10, shifted by a fit to the scale of the DFT code's r²SCAN. Only the shift depends on a structure that a learned potential relaxed."]}, "run_times": {"this_property": ["HSE06 single point with band energies (7 atoms, 4×4×4 k-mesh, bands at 1 k-point): 10 s on 16 vCPUs (AMD EPYC).", "r²SCAN single point with independent-particle optics, 2 runs (7 atoms, 5×5×5 k-mesh): 6 s (1 k-point for the optics, 15 empty bands) and 51 s (31 empty bands) on 4 vCPUs (AMD EPYC).", "Together these used 6.5 vCPU-minutes."]}}